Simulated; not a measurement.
{"formula": "Y2AgGe2", "space_group": "P4/mbm", "property": "Bader charges", "method": {"name": "r²SCAN, with Bader's analysis of the density", "program": "our DFT code", "known_error": "In our tests on over 100 crystals, our DFT code's and VASP's mean charges of an element differed by 0.01 e in the median, and by about 0.3 e at most, in perchlorates, where our DFT code's match a calculation with all the electrons."}, "notes": ["A Bader charge is not an oxidation state: in a salt it's usually smaller, and in an alloy it also counts how the atoms share the space.", "Our own script averages the atoms' charges, and gives any maximum of the density on a bond between two like atoms of a non-metal or metalloid to those atoms.", "Electrons between the atoms, as in an electride, count as an atom's unless the density has a maximum there."], "structure": {"cell": {"a": 7.141, "c": 4.255}, "sites": [["Y", "4g", 0.1766, 0.6766, 0], ["Ag", "2b", 0, 0, 0.5], ["Ge", "4h", 0.3751, 0.8751, 0.5]], "relaxed_in": "r²SCAN", "starting_structure": "a calculated one from the Alexandria database"}, "values": {"mean_charges_e": {"Y": 1.62, "Ag": -0.72, "Ge": -1.26}, "mean_basin_volumes_Å3": {"Y": 16.4, "Ag": 25.6, "Ge": 25.0}}, "ground_state": {"method": "r²SCAN", "program": "our DFT code", "energy_above_hull_meV_per_atom": 47, "magnetic_order": "none"}, "run_times": {"this_property": ["Our DFT code, r²SCAN single point with Bader charges (10 atoms, 400 k-points): 24 s on 4 vCPUs (AMD EPYC)."]}}